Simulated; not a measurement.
{"property": "binding of a point defect to a dislocation", "host": "GaAs", "host_structure": "zinc-blende", "dislocation": "perfect screw dislocation", "burgers_vector": "1/2⟨110⟩, 4.01 Å long", "line": "⟨110⟩", "form": "glide set, reconstructed with a double period, which in r²SCAN lies 0.04 eV/Å above the lowest form found", "defect": "Ga in place of As", "series": ["Substitutes for As, and its vacancy, at the perfect screw dislocation (glide set) in GaAs, by defect", "Ga in place of As at the dislocations of GaAs, by dislocation"], "definition": "The defect's energy in the perfect crystal less that at its best place found at the core, each over the same cell without it, so that a positive value means attraction. The defect is defined by the atoms added and removed, and may take any shape. The main value has the Fermi level at the middle of each method's own gap, and on each side the charge that HSE06 makes stable there, among those found. The cores' own bands keep their filling.", "cell": "A periodic cell of 576 atoms, 16.0 Å long along the line, has two straight dislocations of opposite sign. Each lies 20 Å from the nearest other, and the cell was strained to cancel its mean stress, except along the line. They were begun undissociated, and the cell is too small for widely split partials. One dislocation takes the defect.", "method": "Plane-wave PAW DFT in our DFT code, at 0 K, with no vibrations or spin–orbit coupling. Every run has a cutoff of 330 eV (the middle of its fade, and below the program's default for many elements), with our DFT code's larger frozen core for As, and Gaussian smearing of 0.01 eV. r²SCAN relaxed the structures, at its own lattice. The values in HSE06 and a dielectric-dependent r²SCAN hybrid (8.6% exact exchange, which is 1/ε∞ in r²SCAN) are single points on those. Each supercell's energy follows our DFT code's search for lower electronic states, magnetic ones included. The reference is a perfect supercell of 576 atoms with the same length along the line. Forces are under 0.02 eV/Å, at the k-point (¼, ¼, ¼). Charged cells have Kumagai and Oba's correction, with r²SCAN's static permittivity (a mean of 13.7), and the two cells are aligned by the potential at the atoms farthest from the cores. A charge counts only where our own test finds its carriers bound to the defect, and not spread through the cell or along a core. A carrier that only a hybrid's own relaxation would trap is missed.", "search": "At the core the learned potential PET-MAD made 63 relaxations, from unlike sites and from random leaps. At each charge of the main search another learned potential relaxed 43 starts. DFT relaxed 16 structures: the lowest of those and some sites picked for their strain or bonding, and at other charges its own lowest and some with a bond opened. The perfect crystal was searched likewise, with 15 in DFT.", "known_errors": "This kind of calculation missed its small check against measurements. In Si, r²SCAN binds neutral O 44% and neutral B 90% more strongly than measured, and neutral Au 53% more weakly, though measurements average over sites. A weaker check of sites, mostly against images of nitride alloys, passed with 9 of 10: in eight cases in GaN, AlN and diamond (four from one experiment) r²SCAN puts the solute on the observed side of the core, as its size alone would, and in GaN it picks the dislocation that gathers more Al, but not the one that gathers more Mg. Binding energies in other hosts, and the charge levels, are unchecked. In 15 repeats, a cell with 1.8 times the atoms changed r²SCAN's binding by 0.025 eV (3%) on average, and by up to 0.08 eV (20%) for a charged dopant in GaAs. In 5, a longer line changed it by 0.016 eV (1%) on average. In 29 random cases, two searches from different seeds, one twice as wide and neither with exchanges of atoms, gave main values within 0.05 eV in 25. For a vacancy and an interstitial in SiC they differed by 0.6 and 0.7 eV (19 and 66%). In 6 cases the energy at some charge differed by over 0.1 eV, so the other charges and the levels are less sure. On 67 bindings in 14 semiconductors, r²SCAN in VASP differed by 0.024 eV (2%) on average, and at most by 0.18 eV (43%), for Cu in InP. That leaves out five in which VASP ended in another spin state, and those in which it gave no value. In 58 tests of r²SCAN, PBEsol and RPBE on small cells, these settings gave forces within 0.5% of those at 600 eV with the default cores.", "charge": {"at_the_core": 0, "in_the_perfect_crystal": -1}, "binding_energy_eV": {"r²SCAN": 1.32, "HSE06": 1.51, "dielectric-dependent r²SCAN hybrid": 1.37}, "agreement": "All find attraction. They span 0.19 eV, or 14% of their mean size.", "by_charge": {"+2": {"r²SCAN at the core": "leaves holes in a band", "r²SCAN in the perfect crystal": "4 Ga at 2.40–2.53 Å, 0.0 μB, and metastable, as freeing carriers to a band gains 0.10 eV"}, "+1": {"r²SCAN at the core": "not calculated", "r²SCAN in the perfect crystal": "4 Ga at 2.42–2.57 Å, 1.0 μB"}, "0": {"r²SCAN at the core": "3 Ga + 1 As at 2.40–2.69 Å, 0.0 μB", "r²SCAN in the perfect crystal": "4 Ga at 2.40–2.49 Å, 0.0 μB", "binding_eV": {"r²SCAN": 1.59, "HSE06": 1.86}}, "−1": {"r²SCAN at the core": "3 Ga + 1 As at 2.39–2.57 Å, 1.0 μB", "r²SCAN in the perfect crystal": "4 Ga at 2.38–2.52 Å, 1.0 μB", "binding_eV": {"r²SCAN": 1.32, "HSE06": 1.43}}, "−2": {"r²SCAN at the core": "3 Ga + 1 As at 2.36–2.59 Å, 0.0 μB", "r²SCAN in the perfect crystal": "4 Ga at 2.36 Å, 0.0 μB", "binding_eV": {"r²SCAN": 1.13, "HSE06": 1.2}}}, "charge_levels": {"about": "Transitions between the charges that count, in eV above the perfect crystal's valence edge, so with no shallow, hydrogen-like ones. HSE06 has only the charges that r²SCAN makes stable in or near its gap, at the core or in the crystal. The core's are given only within the window in which the clean core stays neutral, as judged by the clean array's bands and by opening a bond to trap two carriers. Here it's narrowed by a deeper trap, which separate runs found by relaxing a guest's charged form without the guest.", "r²SCAN": {"crystal's_gap": 0.96, "in_the_perfect_crystal": {"+1/0": 0.05, "0/−1": 0.21, "−1/−2": 0.52}, "window": [0.14, 0.79], "at_the_core": {"0/−1": 0.48, "−1/−2": 0.72}, "binding_eV_with_the_Fermi_level_at_the_window's_ends": [1.59, 1.13]}, "HSE06": {"crystal's_gap": 1.36, "in_the_perfect_crystal": {"+1/0": 0.13, "0/−1": 0.33, "−1/−2": 0.73}, "window": [0.17, 1.1], "at_the_core": {"0/−1": 0.76, "−1/−2": 0.96}, "binding_eV_with_the_Fermi_level_at_the_window's_ends": [1.86, 1.2]}}, "by_place": {"about": "r²SCAN's binding at each unlike place that it relaxed, with the charge 0 there and in the perfect crystal.", "columns": ["x from the core's middle (Å)", "y", "the clean site's volume (% over the crystal's)", "nearest atoms", "binding (eV)"], "rows": [[0.7, -0.5, 5.6, "3 Ga + 1 As at 2.40–2.69 Å", 1.59], [0.6, -0.5, 5.5, "3 Ga + 1 As at 2.41–2.72 Å", 1.53], [4.2, -0.2, -3.6, "4 Ga at 2.34–2.60 Å", 0.48], [-9.9, -10.0, 0.2, "4 Ga at 2.37–2.54 Å", 0.1, "between the dislocations"]]}, "structures_in_r²SCAN": {"about": "Of the main states. Atoms are given in Å from the guest, with z along the line, and at the core y normal to {111}. The crystal's nearest neighbours are 2.45 Å apart. A Löwdin charge depends on its basis, and suits only a comparison of the two places.", "clean_core": {"period_ang": 8.02, "in_8.02_ang_of_line": {"rings_of_3_4_5_or_7_atoms": {"5": 4, "7": 8}, "atoms_without_their_four_usual_neighbours": {"As bonded to 1 As and 3 Ga": 2, "Ga bonded to 3 As and 1 Ga": 2}}, "shortest_and_longest_bonds_ang": {"Ga–As": [2.39, 2.62], "As–As": [2.59, 2.59], "Ga–Ga": [2.61, 2.61]}, "least_and_greatest_bond_angle_deg": [91, 127]}, "at_the_core": {"ang_from_the_core's_middle": 0.9, "clean_site's_Voronoi_volume_percent_over_the_crystal's": 5.6, "clean_site's_neighbours": {"As": 1, "Ga": 3}, "electron's_potential_energy_at_the_clean_site_over_the_far_atoms'_eV": -0.39, "nearest_atoms": "3 Ga + 1 As at 2.40–2.69 Å", "ang_off_its_site": 0.26, "host_atoms_that_moved_over_0.3_bonds": 0, "Lowdin_charge_e": 0.04, "moment_added_to_the_cell_muB": 0.0, "atoms": ["Ga 0.00 0.00 0.00", "Ga -0.20 -2.35 0.46", "As -0.10 0.10 -2.51", "Ga 1.85 1.19 1.41", "Ga -1.45 1.30 1.85", "As 3.17 0.12 -0.65", "Ga 2.13 1.02 -2.65", "As 1.04 -3.25 -1.43", "As -3.68 0.29 1.25", "As -1.54 3.53 0.66", "As -2.52 -3.03 -0.12", "Ga -0.15 -2.24 -3.37", "As 0.96 -3.01 2.61", "Ga 3.28 -2.32 -1.08"]}, "in_the_perfect_crystal": {"nearest_atoms": "4 Ga at 2.38–2.52 Å", "ang_off_its_site": 0.07, "host_atoms_that_moved_over_0.3_bonds": 0, "Lowdin_charge_e": -0.25, "moment_added_to_the_cell_muB": 1.0, "guest's_Hirshfeld_moment_muB": 0.2, "charge_correction_eV": 0.05, "atoms": ["Ga 0.00 0.00 0.00", "Ga -1.19 0.84 1.88", "Ga 2.22 0.85 -0.11", "Ga -0.08 -2.38 -0.13", "Ga -1.19 0.81 -2.07", "As 1.10 -3.25 1.90", "As 3.44 0.04 1.91", "As -0.06 0.03 3.94", "As -1.18 3.28 -2.04", "As -1.20 3.30 1.99", "As -3.52 0.03 1.99", "As 3.48 0.03 -2.06", "As 2.32 3.31 -0.05", "As 1.13 -3.30 -2.07", "As -2.36 -3.30 -0.06", "As -3.51 0.00 -2.04", "As -0.01 0.00 -4.06"]}}, "run_times": ["r²SCAN relaxation of the host alone in the dipole's cell, with a search for lower electronic states, in our DFT code (576 atoms): 50 s on one H100.", "a search of a defect's sites and shapes, with the learned potential PET-MAD, 2 runs (576 atoms): 256 to 379 s each on 16 vCPUs (AMD EPYC).", "r²SCAN relaxation of the defect in the dipole's cell, with a search for lower electronic states, in our DFT code, 5 runs (576 atoms): 53 to 94 s each on one H100.", "r²SCAN relaxation of the defect in the dipole's cell, with a search for lower electronic states, in our DFT code, 11 runs (576 atoms): 51 to 98 s each on one H200.", "relaxations with a learned potential, and not DFT, 9 runs (576 atoms): 6 to 11 s each on one shared H100.", "HSE06 single point of the defect in the dipole's cell, with a search for lower electronic states, in our DFT code, 2 runs (576 atoms): 89 to 94 s each on one H200.", "HSE06 single point of the host alone in the dipole's cell, with a search for lower electronic states, in our DFT code (576 atoms): 85 s on one H200.", "HSE06 single point of the defect in the dipole's cell, with a search for lower electronic states, in our DFT code (576 atoms): 111 s on one H100.", "r²SCAN relaxation of carriers that the clean core traps, in the dipole's cell, with a search for lower electronic states, in our DFT code, 3 runs (576 atoms): 52 to 392 s each on one H200.", "HSE06 single point of carriers that the clean core traps, in the dipole's cell, with a search for lower electronic states, in our DFT code, 2 runs (576 atoms): 87 to 94 s each on one H200.", "r²SCAN relaxation of carriers that the clean core traps, in the dipole's cell, with a search for lower electronic states, in our DFT code (576 atoms): 57 s on one H100.", "dielectric-dependent r²SCAN hybrid single point of the defect in the dipole's cell, with a search for lower electronic states, in our DFT code (576 atoms): 114 s on one H200.", "dielectric-dependent r²SCAN hybrid single point of the host alone in the dipole's cell, with a search for lower electronic states, in our DFT code (576 atoms): 117 s on one H200.", "r²SCAN relaxation of the host alone in the perfect supercell, with a search for lower electronic states, in our DFT code (576 atoms): 41 s on one H100.", "r²SCAN relaxation of the defect in the perfect supercell, with a search for lower electronic states, in our DFT code, 9 runs (576 atoms): 51 to 236 s each on one H200.", "r²SCAN relaxation of the defect in the perfect supercell, with a search for lower electronic states, in our DFT code, 6 runs (576 atoms): 48 to 174 s each on one H100.", "HSE06 single point of the defect in the perfect supercell, with a search for lower electronic states, in our DFT code, 4 runs (576 atoms): 88 to 1,352 s each on one H200.", "HSE06 single point of the host alone in the perfect supercell, with a search for lower electronic states, in our DFT code (576 atoms): 87 s on one H200.", "HSE06 single point of the defect in the perfect supercell, with a search for lower electronic states, in our DFT code (576 atoms): 174 s on one H100.", "dielectric-dependent r²SCAN hybrid single point of the defect in the perfect supercell, with a search for lower electronic states, in our DFT code (576 atoms): 130 s on one H200.", "dielectric-dependent r²SCAN hybrid single point of the host alone in the perfect supercell, with a search for lower electronic states, in our DFT code (576 atoms): 114 s on one H200."]}